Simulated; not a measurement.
{"formula": "Zn2In2S5", "space_group": "R3m", "property": "relaxed structure and ground state", "method": {"name": "r²SCAN0", "program": "dft", "in_general": "The crystal is relaxed with density functional theory in a plane-wave PAW code, using r²SCAN0, a hybrid of r²SCAN with a quarter of exact exchange, with spin. DFT starts from a learned potential's guess (PET-MAD or PET-OMat) where that lies near the starting structure, and from the starting structure too where the guess goes far. A few collinear magnetic orders are tried wherever a moment survives, and the relaxation keeps the starting symmetry unless such an order lowers it. All this is at 0 K, for perfectly ordered crystals, without zero-point energy, spin–orbit coupling, a Hubbard U or long-range dispersion forces. Here r²SCAN relaxes each crystal first and searches its magnetic orders. r²SCAN0 then relaxes it again on a coarser k-mesh, and its energy is corrected to the usual mesh by the change that r²SCAN shows between the two. In HSE06, where we tested it, that leaves an error of about 2 meV per atom in an insulator, and up to 20 in a metal. Where both functionals give a crystal no moments and a gap of over 0.15 eV, and r²SCAN shows that the coarser mesh displaces its structure, that is corrected in the same way."}, "structure": {"cell": {"a": 3.876, "c": 45.557}, "sites": [["Zn", "3a", 0, 0, 0], ["Zn", "3a", 0, 0, 0.1691], ["In", "3a", 0, 0, 0.4069], ["In", "3a", 0, 0, 0.5852], ["S", "3a", 0, 0, 0.0949], ["S", "3a", 0, 0, 0.2243], ["S", "3a", 0, 0, 0.3527], ["S", "3a", 0, 0, 0.489], ["S", "3a", 0, 0, 0.9511]], "relaxed_in": "r²SCAN0", "starting_structure": "a calculated one from the Materials Project", "before_relaxation": {"space_group": "R3m", "cell": {"a": 3.922, "c": 46.897}, "sites": [["Zn", "3a", 0, 0, 0], ["Zn", "3a", 0, 0, 0.1711], ["In", "3a", 0, 0, 0.4051], ["In", "3a", 0, 0, 0.5868], ["S", "3a", 0, 0, 0.094], ["S", "3a", 0, 0, 0.2259], ["S", "3a", 0, 0, 0.3517], ["S", "3a", 0, 0, 0.4911], ["S", "3a", 0, 0, 0.9521]]}}, "values": {"volume_Å3_per_atom": 21.95, "density_g_per_cm3": 4.38, "formation_energy_eV_per_atom": -0.861, "band_gap_eV": 1.66, "least_direct_gap_eV": 1.66, "magnetic_order": "none"}, "notes_on_the_results": {"notes": ["Relaxed Zn₂In₂S₅: space group R3m, 9 atoms in the primitive cell, 21.95 Å³ per atom, 4.38 g/cm³", "Neighbours: Zn1 and Zn2 have 4 S at 2.23 to 2.51 Å [ZnS₄ tetrahedron, angles 105 to 113°]. In1 has 4 S (3 at 2.44 and 1 at 2.47 Å) [InS₄ tetrahedron, angles 105 to 113°]. In2 has 6 S (3 at 2.57 and 3 at 2.69 Å) [InS₆ octahedron, angles 85 to 98°]. S1 has 3 In at 2.44 Å. S2 has 1 Zn at 2.51 Å and 3 In at 2.57 Å. S3 has 3 Zn at 2.40 Å and 1 In at 2.47 Å. S4 has 3 Zn at 2.32 Å. S5 has 1 Zn at 2.23 Å and 3 In at 2.69 Å. The shortest Zn–Zn distance is 3.88 Å and In–In 3.88 Å.", "The strongest bonds, judged by their lengths, form layers, and the shortest contact between those is Zn–S at 3.38 Å.", "Formation energy: −0.861 eV per atom, from hcp Zn (space group P6_3/mmc), tetragonal In (space group I4/mmm) and orthorhombic S₈ (space group Fddd).", "Magnetism: no moments.", "r²SCAN had relaxed the crystal to 22.13 Å³ per atom.", "Band gap (r²SCAN0): 1.66 eV, direct, at Γ. The valence bands are as high at the zone-boundary point k = (0, 0, 1.5), to within 0.01 eV. On this structure r²SCAN's gap is 0.34 eV, and direct. Here k is in the reciprocal axes of the conventional cell."]}, "run_times": {"this_calculation": ["r²SCAN single point, 6 runs (9 atoms): from 3 s (49 k-points) to 7 s (200 k-points) on 4 vCPUs (AMD EPYC), summing to 35 s.", "r²SCAN relaxation (9 atoms, 121 k-points, 7 steps): 12 s on 4 vCPUs (AMD EPYC).", "r²SCAN relaxation (9 atoms, 200 k-points, 2 steps): 8 s on 16 vCPUs (AMD EPYC).", "r²SCAN0 relaxation (9 atoms, 49 k-points, 8 steps): 43 s on 16 vCPUs (AMD EPYC).", "r²SCAN single point with band energies, 2 runs (9 atoms, 128 k-points): 7 s (bands at 13 k-points) and 15 s (bands at 88 k-points) on 4 vCPUs (AMD EPYC).", "r²SCAN0 single point (9 atoms, 100 k-points): 16 s on 16 vCPUs (AMD EPYC).", "r²SCAN0 single point with band energies (9 atoms, 100 k-points, bands at 1 k-point): 34 s on 16 vCPUs (AMD EPYC).", "Together these used 32 vCPU-minutes."]}}